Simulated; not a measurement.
{"formula": "La2ScZrPt2", "space_group": "Ibam", "property": "orbital make-up of the electronic states", "method": {"name": "r²SCAN, with Löwdin's projections of the states", "program": "our DFT code", "known_error": "In our tests on 61 crystals, our DFT code and VASP agreed within 0.05 eV on a centre and 1 point on a share nine times in ten, but another choice of orbitals often changes a share by 10 to 60% of itself, and typically moves a centre by 0.1 eV, or by 0.3 for an early metal's d and 0.7 for a metal's p."}, "notes": ["Our DFT code projects the states on free atoms' orbitals, made orthogonal by Löwdin's method, and our own script averages over energy, so counts and shares are approximate.", "A shell's centre is the mean energy of the middle 80% of its filled states, over all its element's atoms, and its marks are the means around their 10% and 90% points. Its count includes its share of the bonds, so a formally empty shell has one too.", "Energies are from the Fermi level, and states are counted down to −12 eV, or −17 for La 5d, Sc 3d and Zr 4d. A shell may have gaps between its marks, so its centre is a mean and needn't be a level. Weight in a distant band can pull a mark far out, and the centre too.", "Densities of states are of both spins, and are converged to about 5%, except beside narrow peaks and in dips. Those at the Fermi level are averaged over about 0.1 eV, so beside a steep edge they take in its tail.", "The rest of the states lies in shells that aren't named, such as most elements' outer s, or in no orbital, as between the atoms. Most metals' empty p shells aren't projected on, so their neighbours' counts and shares take in part of that weight.", "The d shells of La and Sc are wide enough to take in part of the neighbours' states, so their weight in the filled states and at the Fermi level can be too high.", "The f shell of La is empty in the free atom, so its count is mixed in from other states, and its weight in the filled states and at the Fermi level depends much on the projection.", "These states are calculated without spin–orbit coupling, which would split Pt 5d."], "values": {"filled_shells": {"La 5d": {"electrons_per_atom": 2.3, "centre_eV": -1.53, "lower_mark_eV": -4.3, "upper_mark_eV": -0.2}, "La 4f": {"electrons_per_atom": 0.1, "centre_eV": -1.85, "lower_mark_eV": -4.1, "upper_mark_eV": -0.1}, "Sc 3d": {"electrons_per_atom": 1.8, "centre_eV": -2.04, "lower_mark_eV": -4.2, "upper_mark_eV": -0.2}, "Zr 4d": {"electrons_per_atom": 3.0, "centre_eV": -2.33, "lower_mark_eV": -4.4, "upper_mark_eV": -0.3}, "Pt 5d": {"electrons_per_atom": 8.8, "centre_eV": -3.82, "lower_mark_eV": -4.3, "upper_mark_eV": -3.3}}, "states_at_the_fermi_level_per_eV_per_atom": 0.9, "mean_states_per_eV_per_atom_in_ranges_from_the_fermi_level": {"−1.5 to 0 eV": 0.84, "−0.3 to 0 eV": 1.0, "0 to 0.3 eV": 0.82, "0 to 1.5 eV": 1.03}, "shares_at_the_fermi_level_percent": {"La 5d": 40, "Zr 4d": 15, "Sc 3d": 14, "Pt 5d": 5, "La 4f": 4, "the rest": 22}, "states_at_the_fermi_level_per_eV_per_atom_of_its_element": {"La 5d": 1.06, "La 4f": 0.095, "Sc 3d": 0.77, "Zr 4d": 0.82, "Pt 5d": 0.13}}, "structure": {"cell": {"a": 6.669, "b": 13.692, "c": 6.672}, "sites": [["La", "8j", 0.245, 0.1894, 0], ["Sc", "4a", 0, 0, 0.25], ["Zr", "4b", 0.5, 0, 0.25], ["Pt", "8j", 0.2448, 0.4003, 0]], "relaxed_in": "r²SCAN", "starting_structure": "a calculated one from the Alexandria database"}, "ground_state": {"method": "r²SCAN", "program": "our DFT code", "energy_above_hull_meV_per_atom": 0, "magnetic_order": "none"}, "notes_on_the_results": {"notes": ["Within 1.5 eV of the Fermi level the density of states, per eV and atom and averaged over about 0.1 eV, is highest (2.20) at +1.40 eV. Within 1.5 eV of the Fermi level it is lowest (0.30) at −1.00 eV."]}, "run_times": {"this_property": ["Our DFT code, r²SCAN single point with density of states (12 atoms, 6×6×6 k-mesh, 11×11×11 k-mesh for the density of states): 68 s on 16 vCPUs (Intel Xeon)."]}}